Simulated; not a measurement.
{"material": "amorphous Si₆₃Al₂₁Y₁₀B₆ oxynitride with 46% N", "family": "silicate glasses and oxynitrides", "design": {"base": "Si", "second": "Y", "second_percent": 10, "third": "B", "third_percent": 6, "fourth": "Al", "fourth_percent": 21, "nitrogen": 46}, "nominal_atomic_percent": {"Al": 8.48, "B": 2.42, "N": 27.42, "O": 32.19, "Si": 25.45, "Y": 4.04}, "method": "One cell of this glass, which learned potentials quenched from the melt and DFT then relaxed. One cell's values scatter about the glass's. Springs kept the hot anions from pairing. So fast a quench leaves more disorder than a real glass has, and the composition may really crystallise or unmix. VASP then calculated the cells in r²SCAN+rVV10 at one k-point, without spin. A cell counts as relaxed if no force is over 0.15 eV/Å. A learned potential proposes how the ions follow a strain or a field, and directions in which it slides are pinned. That can leave one cell's modulus a fifth too high. The moduli are Voigt's averages, an upper bound. Neighbours are counted within 1.32 times the cation's usual distance to its three nearest anions, and their means are over the cations. The mean bond length averages each kind of bond's median. The formation energy is from the elements' crystals and molecules, whose runs had their own cutoff and k-meshes, with no correction. The electrons' responses are plain r²SCAN's. The spectrum is of independent electrons on a finer mesh, with the empty bands raised by HSE06's shift. Tauc's line is fitted where α is 30,000 to 200,000 per cm, and no gap is given where it ends well below the cells' lowest transitions. The index is at 633 nm, from ε∞ in a finite field, with that spectrum's dispersion.", "check_against_measurements": {"summary": "Against measurements on dense films and bulk glasses of oxides and oxynitrides, this method's mean error, and its root-mean-square error in a change, were: density 1% low and 5% (45 cases); Young's modulus 18% low and 21% (29 cases); index 1% high and 3% (34 cases); dielectric constant κ 3% low and 37% (76 cases); Tauc gap 13% low and 23% (31 cases, and 1 with no value). Over amorphous materials of all sorts, they were 1% high and 2% for 50 bond lengths, and 1% high and 13% for 53 coordination numbers. No formation energy or thermal conductivity was compared.", "properties": {"density": {"bar": "met", "least_change_taken_as_resolved": "12%"}, "Young's modulus": {"bar": "missed, with an error in a change of 21% (23% among films), against a bar of 11% and 64% for predicting no change", "least_change_taken_as_resolved": "26%"}, "refractive index": {"bar": "missed, with an error in a change of 4.1% among films, against a bar of 3.5% and 19% for predicting no change", "least_change_taken_as_resolved": "7%"}, "dielectric constant κ": {"bar": "missed, with an error in a change of 37% (45% among films), against a bar of 15% and 90% for predicting no change", "least_change_taken_as_resolved": "45%"}, "Tauc gap": {"bar": "missed, with an error in a change of 23%, against a bar of 9% and 39% for predicting no change", "least_change_taken_as_resolved": "26%"}, "mean bond length": {"bar": "missed, with an error in a change of 2.7% among films, against a bar of 2% and 22% for predicting no change", "least_change_taken_as_resolved": "4%"}, "mean coordination number": {"bar": "missed, with an error in a change of 13% (15% among films), against a bar of 10% and 69% for predicting no change", "least_change_taken_as_resolved": "17%"}}}, "caution": "Some of these results are doubtful; see the notes after them.", "atoms_in_the_cell": {"Al": 9, "B": 2, "N": 29, "O": 33, "Si": 27, "Y": 4}, "density_g_per_cm3": 3.062, "youngs_modulus_gpa": 152.541, "mean_coordination": 4.262, "mean_bond_length_angstrom": 1.82, "formation_energy_ev_per_atom": -2.122, "static_dielectric_constant": 7.847, "refractive_index": 1.825, "tauc_gap_ev": 4.759, "bulk_modulus_gpa": 104.841, "shear_modulus_gpa": 60.652, "electronic_dielectric_constant": 3.252, "hse06_gap_between_levels_at_gamma_ev": 4.096, "failures": [], "structure_from_the_learned_potential": {"cubic_cell_side_angstrom": 10.79, "positions_angstrom": {"Al": [[6.294, 10.65, 5.706], [9.861, 2.154, 4.981], [3.817, 8.236, 5.155], [9.15, 0.171, 6.825], [6.824, 8.188, 6.942], [1.688, 7.538, 10.661], [7.037, 8.937, 3.651], [1.111, 3.677, 3.202], [4.329, 6.379, 9.999]], "B": [[6.756, 5.116, 0.601], [10.349, 5.956, 3.68]], "N": [[5.399, 7.762, 10.432], [5.411, 10.555, 10.43], [9.524, 3.039, 9.272], [4.395, 7.316, 2.211], [4.901, 2.408, 10.607], [9.107, 2.138, 6.736], [3.825, 9.482, 3.629], [1.624, 3.163, 1.462], [4.895, 4.952, 8.972], [10.255, 6.299, 5.132], [3.201, 2.821, 6.604], [9.847, 9.259, 1.172], [1.054, 5.85, 0.442], [1.181, 8.672, 9.223], [3.733, 4.989, 0.473], [9.299, 7.076, 10.773], [0.86, 2.662, 4.696], [6.073, 1.597, 6.284], [7.82, 2.463, 0.166], [10.32, 6.884, 2.554], [2.072, 5.187, 5.66], [6.849, 3.948, 7.399], [1.801, 8.447, 1.49], [7.379, 5.023, 10.073], [2.213, 7.628, 4.124], [0.378, 4.116, 7.025], [0.952, 1.756, 7.998], [7.103, 8.57, 1.848], [2.523, 4.993, 2.963]], "O": [[3.487, 0.897, 8.625], [2.837, 6.909, 9.28], [10.467, 4.651, 3.36], [6.291, 1.694, 2.27], [9.975, 10.247, 8.149], [2.522, 0.989, 2.803], [0.742, 6.819, 7.508], [8.355, 2.281, 4.062], [8.349, 8.137, 4.415], [6.293, 4.017, 1.34], [8.581, 7.58, 6.947], [7.758, 9.035, 10.067], [4.885, 3.663, 4.79], [6.964, 10.706, 3.991], [7.731, 10.016, 6.468], [0.217, 9.576, 3.387], [3.094, 8.065, 6.86], [6.515, 6.163, 1.411], [5.964, 9.104, 8.128], [7.534, 1.277, 8.48], [2.783, 3.33, 9.256], [4.288, 6.347, 4.812], [10.594, 8.824, 5.862], [8.735, 0.662, 2.187], [9.437, 0.487, 10.37], [6.291, 6.474, 7.514], [4.195, 0.942, 4.815], [2.747, 0.826, 0.166], [1.866, 10.577, 5.153], [0.498, 0.744, 1.137], [10.064, 0.36, 5.23], [5.775, 8.781, 5.408], [9.46, 4.576, 0.913]], "Si": [[2.618, 6.047, 4.299], [1.653, 3.483, 5.933], [0.217, 8.457, 2.217], [4.64, 2.276, 5.613], [4.12, 3.834, 10.034], [0.385, 9.998, 4.909], [8.523, 1.646, 9.691], [6.285, 2.437, 0.821], [6.563, 5.127, 8.529], [8.424, 8.387, 0.682], [3.035, 8.25, 2.702], [1.928, 1.524, 1.408], [5.742, 7.677, 1.29], [9.408, 7.725, 5.528], [2.174, 4.794, 1.192], [4.251, 0.845, 10.14], [9.793, 0.132, 1.154], [2.591, 2.177, 8.108], [6.054, 9.206, 9.727], [10.216, 6.048, 0.973], [7.33, 2.38, 7.183], [10.393, 2.827, 7.813], [8.668, 3.916, 10.468], [2.05, 7.75, 8.056], [0.538, 5.675, 6.339], [3.051, 0.096, 4.032], [7.58, 1.223, 3.154]], "Y": [[4.623, 5.036, 6.573], [9.728, 8.16, 8.784], [4.832, 5.122, 2.742], [0.849, 0.066, 9.475]]}}, "structure_relaxed_by_dft": {"cubic_cell_side_angstrom": 10.784, "positions_angstrom": {"Al": [[6.279, 10.64, 5.72], [9.853, 2.158, 4.974], [3.822, 8.232, 5.148], [9.142, 0.174, 6.819], [6.812, 8.192, 6.943], [1.689, 7.534, 10.654], [7.012, 8.934, 3.646], [1.122, 3.675, 3.201], [4.331, 6.372, 9.982]], "B": [[6.752, 5.114, 0.602], [10.34, 5.961, 3.67]], "N": [[5.41, 7.75, 10.416], [5.407, 10.546, 10.447], [9.51, 3.034, 9.265], [4.396, 7.309, 2.208], [4.889, 2.404, 10.606], [9.107, 2.138, 6.732], [3.838, 9.483, 3.616], [1.628, 3.165, 1.455], [4.892, 4.936, 8.953], [10.239, 6.293, 5.129], [3.208, 2.825, 6.615], [9.855, 9.253, 1.143], [1.057, 5.851, 0.443], [1.192, 8.67, 9.212], [3.737, 4.992, 0.465], [9.295, 7.068, 10.753], [0.862, 2.657, 4.692], [6.078, 1.602, 6.287], [7.809, 2.452, 0.167], [10.303, 6.895, 2.547], [2.07, 5.187, 5.651], [6.876, 3.961, 7.386], [1.803, 8.459, 1.48], [7.37, 5.014, 10.068], [2.224, 7.628, 4.108], [0.382, 4.114, 7.024], [0.953, 1.758, 8.001], [7.102, 8.574, 1.841], [2.538, 4.979, 2.961]], "O": [[3.473, 0.888, 8.639], [2.835, 6.894, 9.268], [10.484, 4.659, 3.341], [6.273, 1.677, 2.273], [9.986, 10.264, 8.143], [2.522, 1.009, 2.827], [0.742, 6.819, 7.496], [8.347, 2.281, 4.053], [8.309, 8.11, 4.416], [6.295, 4.007, 1.343], [8.566, 7.567, 6.954], [7.753, 9.03, 10.051], [4.873, 3.658, 4.777], [6.953, 10.697, 4.002], [7.729, 10.007, 6.469], [0.205, 9.586, 3.376], [3.098, 8.06, 6.851], [6.513, 6.16, 1.418], [5.949, 9.121, 8.118], [7.529, 1.272, 8.471], [2.777, 3.323, 9.262], [4.293, 6.346, 4.803], [10.569, 8.817, 5.851], [8.71, 0.637, 2.186], [9.437, 0.489, 10.368], [6.273, 6.487, 7.514], [4.191, 0.929, 4.847], [2.747, 0.816, 0.192], [1.865, 10.556, 5.158], [0.488, 0.756, 1.172], [10.058, 0.365, 5.225], [5.76, 8.782, 5.409], [9.461, 4.57, 0.911]], "Si": [[2.62, 6.046, 4.286], [1.656, 3.475, 5.932], [0.219, 8.46, 2.209], [4.644, 2.274, 5.625], [4.118, 3.833, 10.028], [0.378, 9.991, 4.903], [8.513, 1.638, 9.687], [6.274, 2.424, 0.824], [6.563, 5.128, 8.521], [8.421, 8.379, 0.675], [3.042, 8.256, 2.688], [1.924, 1.528, 1.424], [5.743, 7.672, 1.287], [9.381, 7.711, 5.526], [2.183, 4.795, 1.187], [4.242, 0.839, 10.151], [9.785, 0.129, 1.158], [2.586, 2.175, 8.112], [6.048, 9.205, 9.721], [10.21, 6.047, 0.967], [7.337, 2.389, 7.179], [10.389, 2.822, 7.811], [8.659, 3.907, 10.466], [2.055, 7.744, 8.049], [0.535, 5.669, 6.33], [3.057, 0.091, 4.039], [7.565, 1.212, 3.159]], "Y": [[4.617, 5.044, 6.56], [9.725, 8.18, 8.767], [4.86, 5.109, 2.76], [0.862, 0.067, 9.485]]}}, "notes_on_the_results": {"known_limit": "Over the 6 cells of amorphous Si₆₃Al₂₁Y₁₀B₆ oxynitride with 46% N, 4 of the 15 B atoms have only two neighbours. The learned potential's fast quench often leaves such atoms, so boron's coordination here, and the properties that depend on it, needn't be a real glass's."}, "run_times": ["melt and quench on the learned potential PET-MAD-S 1.6 (with VASP's single points, to correct its pressure), 6 runs (99 to 104 atoms): 4,970 to 6,312 s each on 4 vCPUs (AMD EPYC).", "r²SCAN+rVV10 relaxation in VASP, 6 runs (99 to 104 atoms): 220 to 510 s each on 16 vCPUs (AMD EPYC, Intel Xeon).", "r²SCAN response to a field in VASP, 4 runs (99 to 104 atoms): 779 to 1,923 s each on 16 vCPUs (AMD EPYC, Intel Xeon).", "r²SCAN+rVV10 force constants in VASP, 4 runs (99 to 104 atoms): 449 to 936 s each on 16 vCPUs (AMD EPYC).", "r²SCAN+rVV10 elastic constants in VASP, 6 runs (99 to 104 atoms): 577 to 1,090 s each on 16 vCPUs (AMD EPYC, Intel Xeon).", "HSE06 levels in VASP, 4 runs (99 to 104 atoms): 141 to 313 s each on 16 vCPUs (AMD EPYC).", "r²SCAN optical spectrum in VASP, 4 runs (99 to 104 atoms): 543 to 1,032 s each on 16 vCPUs (AMD EPYC)."]}